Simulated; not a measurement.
{"formula": "K4CoP2S8", "space_group": "P-1", "property": "refractive index and optical absorption", "method": {"name": "r²SCAN+rVV10 by independent particles, moved to HSE06's gap, without excitons, local fields, phonons or spin–orbit coupling", "program": "dft", "known_error": "We have no test on magnets, and in our tests on 54 other crystals with direct gaps over 1.2 eV, it missed the refractive index measured below the gap by 3% on average."}, "notes": ["HSE06 can open a false gap in a magnetic chalcogenide, pnictide or intermetallic compound of V, Cr, Fe, Co or Ni that is really a metal, or make a real gap far too wide: in one of our tests three times the measured one.", "The onsets share the error of HSE06's gap. In our tests on 44 magnetic insulators of 3d metals, HSE06 missed the measured gap, mostly an edge of absorption, by 0.7 eV on average, and was usually too wide.", "The remaining notes are on the crystal's structure and ground state.", "Without a U, the gap in r²SCAN+rVV10 of a compound with moments on an open d shell can be several times too narrow.", "r²SCAN+rVV10 can choose the wrong magnetic order, or give one to a crystal that really has none."], "caution": "Some of these results are doubtful; see the notes after them.", "values": {"refractive_index_at_long_wavelengths": 1.97, "electronic_permittivity": 3.88, "refractive_index_at_589_nm": 2.02, "refractive_index_at_589_nm_by_polarisation": {"at 38° from a": 1.95, "at 45° from c": 1.98, "another way at 45° from c": 2.14}, "birefringence_at_long_wavelengths": 0.165, "birefringence_at_589_nm": 0.187, "abbe_number": 24, "onset_of_direct_absorption_at_1_per_μm_eV": 3.09, "onset_above_band_gap_eV": 0.06, "onset_of_direct_absorption_at_10_per_μm_eV": 4.62, "direct_absorption_at_589_nm_per_μm": 0, "efficiency_of_an_ideal_solar_cell_0.5_μm_thick_by_direct_absorption_percent": 1.3}, "structure": {"cell": {"a": 6.371, "b": 6.788, "c": 8.902, "alpha": 87.28, "beta": 79.76, "gamma": 83.49}, "sites": [["K", "2i", 0.2604, 0.7737, 0.5104], ["K", "2i", 0.2973, 0.3306, 0.138], ["Co", "1a", 0, 0, 0], ["P", "2i", 0.1654, 0.2673, 0.7376], ["S", "2i", 0.1424, 0.8083, 0.1776], ["S", "2i", 0.2188, 0.5288, 0.8134], ["S", "2i", 0.2371, 0.2537, 0.5074], ["S", "2i", 0.3169, 0.0346, 0.854]], "relaxed_in": "r²SCAN+rVV10", "starting_structure": "a calculated one from the Open Quantum Materials Database"}, "ground_state": {"method": "r²SCAN+rVV10", "program": "dft", "energy_above_hull_meV_per_atom": 34, "magnetic_order": "antiferromagnetic", "kind_of_order_is_decided_in_this_method": false}, "notes_on_the_results": {"notes": ["Every transition is moved up by 1.73 eV, which makes the least direct gap 3.07 eV, as in HSE06. The band gap in HSE06 is 3.03 eV, and without phonons nothing is absorbed between the two.", "The transition across r²SCAN+rVV10's least direct gap is forbidden or nearly so: its Kane energy 2|p|²/m is under 0.01 eV. The first transition at that point whose mean Kane energy is 1 eV or more lies 2.99 eV higher.", "Some polarisation reaches 1 per μm at 3.07 eV, but from 3.77 to 4.12 eV none does, and only at 4.27 eV do they all. The first polarisation lies at 8° from a and the last at 52° from b, 60° apart. In between, the strongest absorption falls back to 0.00 per μm, at 3.28 eV.", "Up to 10 eV, the mean ε₂, smoothed by 0.1 eV, has peaks of 4.4 at 6.8 eV and 5.5 at 8.8 eV.", "Sunlight (AM1.5G) offers 1.7 mA/cm² above the band gap of 3.03 eV, of which a film 500 nm thick on a mirror, with no reflection at its front, absorbs 0.5. With only the radiative loss of a perfect absorber with that gap, a film's efficiency would be 1.3%. That is as uncertain as the absorption near the edge.", "The shift exceeds the gap that it corrects, so the strength of the absorption near the edge is uncertain. Where that absorption is strong, the index is uncertain too, even at long wavelengths. In a magnet one shift for all transitions is crude, and those within an ion's own shell, which colour many such crystals, are missing.", "A weaker band lies below the main absorption, and the onset at 1 per μm may be either's.", "The remaining notes are on the crystal's structure and ground state.", "The magnetic order is undecided, since the lowest states are too close to rank with confidence.", "The gap depends on the order: in r²SCAN+rVV10 and on the same k-points, another state, with a net moment of 1.0 μB per formula unit, has a gap that is 0.11 eV narrower."]}, "run_times": {"this_property": ["HSE06 single point with band energies (30 atoms, 12 k-points, bands at 7 k-points, spin-polarised): 75 s on 32 vCPUs (Intel Xeon).", "r²SCAN+rVV10 single point with independent-particle optics (30 atoms, 60 k-points, 258 bands, k·p interpolation between the k-points, spin-polarised): 5.8 min on 16 vCPUs (Intel Xeon).", "r²SCAN+rVV10 single point with independent-particle optics (30 atoms, 60 k-points, 1 k-point for the optics, 55 empty bands, spin-polarised): 5.2 min on 16 vCPUs (Intel Xeon).", "Together these used 3.6 vCPU-hours."]}}